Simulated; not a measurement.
{"formula": "Tl2BaRuF8", "space_group": "P2/m", "property": "relaxed structure and formation energy", "method": {"name": "r²SCAN", "program": "our DFT code", "known_error": "On oxides and halides in our tests, it missed measured formation enthalpies by 0.07 eV per atom and volumes by 1% on average. Its competing phases and elements may have used any of our builds. Put on one zero, their energies agreed within 0.13 meV per atom in nine of ten, but about one magnetic run in fifty ended in another state."}, "notes": ["The values with spin–orbit coupling rest on a further run, with no atom moved and the spins started along c. All the others leave it out. In our tests on six compounds, our DFT code and VASP differed by 0.01 eV per atom on average in the coupling's effect on the formation energy.", "The hull is built from a list of measured and predicted phases of these elements, in the same method. Most of those were relaxed by a learned potential and then loosely by DFT, which in a few left the potential's cell as it was.", "In our tests the cohesive energies of 22 transition metals missed by 0.4 eV per atom on average, and a compound carries its elements' errors in proportion.", "Without spin–orbit coupling, which lowers free atoms of Tl, Pb, Bi and Po, the cohesive energy is too high.", "A label such as F1 counts that element's sites, in the structure's order.", "Our list of phases has no other structure of this formula, so none was compared.", "Its gap is called direct or indirect in the zone of the magnetic cell, which is twice as large as the crystal's primitive cell and folds its bands.", "The magnetic orders were compared without spin–orbit coupling, which is strong on Ru, and can change which is lowest.", "r²SCAN can choose the wrong magnetic order, or give one to a crystal that really has none."], "caution": "Some of these results are doubtful; see the notes after them.", "values": {"formation_energy_eV_per_atom": -2.53, "energy_above_hull_meV_per_atom": 68, "cohesive_energy_eV_per_atom": 4.16, "band_gap_eV": 0.87, "gap_is_direct": false, "least_direct_gap_eV": 0.9, "density_g_per_cm3": 5.95, "volume_Å3_per_atom": 18.58, "magnetic_order": "antiferromagnetic", "kind_of_order_is_decided_in_this_method": true, "net_moment_μB_per_formula_unit": 0.0, "formation_energy_with_spin_orbit_eV_per_atom": -2.498, "band_gap_with_spin_orbit_eV": 0.86, "dimensions_of_bonding": 3, "is_polar": false, "nearest_neighbours_Å": {"Ru–F": 1.87, "Tl–F": 2.62, "Ba–F": 2.63}, "neighbours": {"Tl": "6 F (2 at 2.62, 2 at 2.84 and 2 at 2.85 Å) [2 more F at 3.25 Å]", "Ba": "8 F (2 at 2.63, 4 at 2.75 and 2 at 2.81 Å)", "Ru": "6 F (2 at 1.87 and 4 at 1.97 Å) [RuF₆ octahedron, angles 83 to 97°]", "F1": "2 Tl at 2.62 Å and 2 Ba at 2.63 and 2.81 Å", "F2": "1 Ru at 1.87 Å and 2 Tl at 2.85 Å", "F3": "1 Ru at 1.97 Å, 1 Ba at 2.75 Å and 1 Tl at 2.84 Å"}, "shortest_distances_of_other_pairs_Å": {"Tl–Tl": 3.73, "Ba–Ru": 3.9}, "lowest_mixture_of_other_formulas": [{"formula": "Tl2RuF6", "space_group": "P-3m1", "share_of_atoms": 0.75, "formation_energy_eV_per_atom": -2.069, "structure_is_from": "OQMD"}, {"formula": "BaF2", "space_group": "Fm-3m", "share_of_atoms": 0.25, "formation_energy_eV_per_atom": -4.183, "structure_is_from": "the Materials Project"}], "energy_above_that_mixture_meV_per_atom": 68}, "structure": {"cell": {"a": 4.514, "b": 7.799, "c": 6.36, "beta": 95.07}, "sites": [["Tl", "2i", 0, 0.2608, 0], ["Ba", "1g", 0.5, 0, 0.5], ["Ru", "1h", 0.5, 0.5, 0.5], ["F", "2m", -0.0066, 0, 0.2602], ["F", "2n", 0.1365, 0.5, 0.3339], ["F", "4o", 0.3997, 0.3107, 0.6857]], "relaxed_in": "r²SCAN", "before_relaxation": {"source": "a calculated one from the Alexandria database", "space_group": "P2/m", "cell": {"a": 4.671, "b": 7.885, "c": 6.438, "beta": 94.21}, "sites": [["Tl", "2i", 0, 0.2596, 0], ["Ba", "1g", 0.5, 0, 0.5], ["Ru", "1h", 0.5, 0.5, 0.5], ["F", "2m", 0.0116, 0, 0.2597], ["F", "2n", 0.1465, 0.5, 0.3344], ["F", "4o", 0.3957, 0.3096, 0.6854]]}}, "notes_on_the_results": {"notes": ["DFT reaches this structure both by itself and after a learned potential has taken the relaxation's first steps. No distortion of lower symmetry was looked for, except any that an order of spins or orbitals brings, so the crystal may be unstable against one.", "Through its 6 F, Tl shares edges with 2 Tl and 2 Ba, and corners with 2 Ba and 4 Ru. Through its 8 F, Ba shares edges with 4 Tl, 2 Ba and 2 Ru, and corners with 4 Tl. Through its 6 F, Ru shares edges with 2 Ba, and corners with 8 Tl.", "The formation energy is relative to hcp Tl, bcc Ba, hcp Ru and F₂ molecules.", "Without a U, the gap in r²SCAN of a compound with moments on an open d shell can be several times too narrow."]}, "run_times": {"relaxation_and_ground_state": ["The learned potential PET-MAD, first guess at the structure, which DFT may not use (12 atoms): 14 s on 4 vCPUs (Intel Xeon).", "Our DFT code, r²SCAN single point, 10 runs (12 atoms): from 13 s (60 k-points, light settings) to 31 s (64 k-points, spin-polarised, light settings) on 4 vCPUs (Intel Xeon), summing to 3.5 min.", "Our DFT code, r²SCAN single point, 9 runs (spin-polarised): from 4 s (24 atoms, 30 k-points, light settings) to 22 s (12 atoms, 192 k-points) on 16 vCPUs, summing to 1.8 min.", "Our DFT code, r²SCAN relaxation, 5 runs (spin-polarised): from 10 s (12 atoms, 90 k-points, 8 steps) to 38 s (24 atoms, 96 k-points, 2 steps) on 16 vCPUs, summing to 1.8 min.", "Our DFT code, r²SCAN single point with band energies, 3 runs (24 atoms, spin-polarised): from 16 s (30 k-points, bands at 11 k-points) to 71 s (96 k-points, bands at 104 k-points) on 16 vCPUs, summing to 1.8 min.", "Our DFT code, r²SCAN+SOC single point with band energies (24 atoms, 30 k-points, bands at 11 k-points): 82 s on 16 vCPUs (Intel Xeon).", "Together these used 2.1 vCPU-hours."]}}